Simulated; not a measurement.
{"formula": "Ba4ZnTiTa2O12", "space_group": "P4/mmm", "property": "refractive index and optical absorption", "method": {"name": "r²SCAN by independent particles, moved to HSE06's gap, without excitons, local fields, phonons or spin–orbit coupling", "program": "dft", "known_error": "In our tests on 54 crystals with direct gaps over 1.2 eV, it missed the refractive index measured below the gap by 3% on average, while Abbe numbers were about a quarter too high, and absorption near the edge was often only half the measured."}, "notes": ["The onsets share the error of HSE06's gap. In our tests on 25 oxides of early transition metals to which it gave 2 to 4 eV, HSE06 missed the measured gap, mostly an edge of absorption, by 0.4 eV on average, and was usually too wide.", "The remaining notes are on the crystal's structure and ground state.", "The gap in r²SCAN is typically 20 to 30% too narrow, by our tests."], "structure": {"cell": {"a": 5.744, "c": 8.15}, "sites": [["Ba", "4i", 0, 0.5, 0.2412], ["Zn", "1a", 0, 0, 0], ["Ti", "1d", 0.5, 0.5, 0.5], ["Ta", "1b", 0, 0, 0.5], ["Ta", "1c", 0.5, 0.5, 0], ["O", "2g", 0, 0, 0.2627], ["O", "2h", 0.5, 0.5, 0.2555], ["O", "4j", 0.2591, 0.2591, 0], ["O", "4k", 0.2522, 0.2522, 0.5]], "relaxed_in": "r²SCAN", "starting_structure": "a calculated one from the Materials Project"}, "values": {"refractive_index_at_long_wavelengths": 2.14, "electronic_permittivity": 4.59, "refractive_index_at_589_nm": 2.2, "refractive_index_at_589_nm_by_polarisation": {"across c": 2.2, "along c": 2.21}, "birefringence_at_long_wavelengths": 0.007, "birefringence_at_589_nm": 0.008, "abbe_number": 25, "onset_of_direct_absorption_at_1_per_μm_eV": 3.87, "onset_above_band_gap_eV": 1.03, "onset_of_direct_absorption_at_10_per_μm_eV": 4.33, "direct_absorption_at_589_nm_per_μm": 0, "efficiency_of_an_ideal_solar_cell_0.5_μm_thick_by_direct_absorption_percent": 0.3}, "ground_state": {"method": "r²SCAN", "program": "dft", "energy_above_hull_meV_per_atom": 18, "magnetic_order": "none"}, "notes_on_the_results": {"notes": ["Every transition is moved up by 1.04 eV, which makes the least direct gap 3.04 eV, as in HSE06. The band gap in HSE06 is 2.84 eV, and without phonons nothing is absorbed between the two. The calculated cell is nearly 2 copies of a smaller one, whose bands it folds together, so the least direct gap here may be an indirect gap of that smaller cell.", "The transition across r²SCAN's least direct gap, at Γ in this cell's folded zone, is forbidden or nearly so: its Kane energy 2|p|²/m is under 0.01 eV. The first transition at that point whose mean Kane energy is 1 eV or more lies 1.40 eV higher.", "Direct absorption that is under 1 per μm, but can still matter in a thick piece, begins at the least direct gap of 3.04 eV.", "The polarisations' onsets lie close together: their spread, from where one reaches 1 per μm to where all do, is 0.02 eV.", "Up to 10 eV, the mean ε₂, smoothed by 0.1 eV, has peaks of 4.1 at 5.0 eV, 6.4 at 7.1 eV and 4.5 at 8.7 eV.", "Sunlight (AM1.5G) offers 2.8 mA/cm² above the band gap of 2.84 eV, of which a film 500 nm thick on a mirror, with no reflection at its front, absorbs 0.1 by direct transitions. With only the radiative loss of a perfect absorber with that gap, a film's efficiency would be 0.3%.", "The remaining notes are on the crystal's structure and ground state.", "Another structure of this formula, one from the Materials Project in space group I4_1/amd, lies 10 meV per atom below the crystal."]}, "run_times": {"this_property": ["HSE06 single point (20 atoms, 32 k-points): 15 s on 16 vCPUs (AMD EPYC).", "r²SCAN single point with independent-particle optics (20 atoms, 64 k-points, 175 bands, k·p interpolation between the k-points): 93 s on 4 vCPUs (AMD EPYC).", "r²SCAN single point with independent-particle optics (20 atoms, 64 k-points, 1 k-point for the optics, 64 empty bands): 23 s on 4 vCPUs (AMD EPYC).", "Together these used 12 vCPU-minutes."]}}